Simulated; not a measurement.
{"film": "amorphous Ga₂O₃", "defect": "an oxygen vacancy", "method": "Plane-wave PAW DFT in VASP 6.6.1, with the potentials In_d, Ga_d_GW, Zn, O and H, at 450 eV, in a periodic amorphous cell of about 72 metal atoms, made self-consistent at the one k-point (¼, ¼, ¼). Each run begins with a rough one in PBEsol, which in a charged cell gives a BRMIX warning, as it starts from neutral atoms. Every run is a single point at a structure that r²SCAN relaxed in our DFT code, in a cell that a learned potential had quenched. A defect's structure is a minimum from a search about one site. It needn't be the lowest there, nor its charge the stable one. The cell has one defect for about 100 O, and a uniform background cancels any charge. Its O are matched to the perfect film's by the least movement, which also names any vacant site, and a distance from the defect is from the nearest of that site and its H. r²SCAN and LAK are meta-GGAs, and HSE06 is a screened hybrid. A shift is a core electron's binding energy, as XPS sees it, less its element's mean in the perfect cell. An initial-state shift has no hole, and is that of the depth of r²SCAN's 1s level, for the metals too. A shift with the hole comes from the cost in total energy of taking an electron from one atom's O 1s, In 3d, Ga 2p or Zn 2p shell and out of the cell, while the valence electrons relax, without spin, and the atoms and the other core electrons are held. That cost less the 1s level's depth is set against its mean over eight O, or two atoms of that metal, drawn at random from the perfect cell, and the difference is added to the initial-state shift. A defect's cell is aligned with the perfect one on the levels of the half of the atoms that lie furthest from the defect. The atoms described are any hydroxyl's O, the nearest metal to any H on metal and, where electrons are trapped, the nearby metal or pair of metals whose spheres gain most s electrons in r²SCAN. Beside an H, those must also match the metals that hold the electrons in our DFT code. If that leaves no O or no metal, the most changed one is added, which is that within 4 Å whose 1s level the defect moves most, up or down. In, Ga and Zn count as bonded to O within 2.65, 2.35 and 2.5 Å, and to H within 2.45, 2.2 and 2.25, and H to O within 1.3.", "film's_making": "The film is modelled by 8 cubic, periodic and stoichiometric cells of 180 atoms, with no surface and no hydrogen of their own. A learned potential cooled each from a melt, at 10 K/ps from 1,900 to 700 K, at no pressure. r²SCAN relaxed the cells to zero pressure, though a cube keeps a shear stress of about 1 GPa, and aged them: it put a vacancy (neutral, and +2) or a proton at each O, or a hydride beside each metal atom, relaxed, undid that and relaxed again, and kept any form that was over 0.04 eV lower with no O–O or metal–metal bond. A wider search can still find lower ones. A sputtered or ALD film isn't made so, and its structure may differ.", "known_errors": "An initial-state shift can have the wrong sign beside a defect: in our first 450 or so defects, r²SCAN's hole added 0.4 to 1.0 eV at a hydroxyl, and took 0.3 to 1.0 eV from a metal with trapped electrons, 0.2 ± 0.1 from a hydride's metal and 0.1 ± 0.2 from an O beside a vacancy. Beside a charged defect that was alone, with no free carriers, the shifts would be roughly 0.2 eV higher for each positive charge and lower for each negative one, which can be 100% of them, and that isn't added. The few drawn atoms leave the zero of the shifts with a hole unsure by about 0.04 eV, or 8% of a shift of 0.5 eV. In five defects' cells, a cutoff of 600 eV or four k-points moved r²SCAN's shifts by at most 0.01 eV, or 2% of their mean size. Between gases, such shifts were within about 5% of those of PySCF with all electrons, though each metal had only two or three gases. No larger cell was tried, and no second code has repeated a film.", "lab_check": "Against hydroxyls' measured O 1s shifts in eight crystalline hydroxides and oxyhydroxides, r²SCAN's were 14% (0.16 eV) off on average, mostly too small, which passes our bar of 25%. LAK's and HSE06's were 12% off. In amorphous InGaZnO₄, ZnGa₂O₄ and ZnAl₂O₄, seven separations of O 1s from a metal's line, less the same in that metal's own oxide, were 92% (0.23 eV) off in r²SCAN, which misses that bar, though the sources themselves scatter by 0.1 to 0.3 eV. The shifts of metal–metal bonds in GaSe and InSe had the right sign and were 33% too small, but are too few for a test. No shift at a vacancy or a hydride was checked.", "series": "XPS shifts: oxygen vacancies in amorphous Ga₂O₃", "cell": {"name": "cell 5, site 116", "atoms_with_no_defect": "Ga72 O108", "side_Å": 12.87, "film's_density_g/cm³": 5.26}, "charge": "+2", "metals_about_the_vacant_site_in_the_perfect_film": "Ga3", "atoms_within_4_Å_of_the_defect_or_described_below,_by_their_numbers_in_this_cell,_xyz_in_Å": "the vacant site: 0.00 0.00 0.00; Ga 35: 1.35 -1.20 0.70; O 133: 0.02 -1.89 -0.42; Ga 12: -0.81 -0.85 -1.70; O 136: -1.44 1.71 0.77; Ga 66: -0.29 1.04 2.12; O 139: 0.96 -0.26 2.22; O 177: 2.55 -0.44 -0.40; O 156: -0.28 0.66 -2.58; O 131: -2.53 -1.32 1.03; O 149: 0.62 3.07 -0.94; O 174: 0.69 2.61 1.92; O 165: -2.67 -0.93 -1.75; Ga 24: -0.43 3.40 0.58; Ga 45: -0.14 2.45 -2.47; O 104: -0.33 -1.67 -3.28; O 154: -1.63 0.56 3.29; O 96: 1.82 -2.84 1.62; Ga 69: -1.90 -3.17 1.25; Ga 3: 0.78 -3.78 -0.72; Ga 44: -3.06 -0.37 2.52; O 86: -0.95 -2.66 2.82", "about_this_form": ["A wider search in r²SCAN has since found a lower form at this site and charge."], "atoms": [{"line": "O 1s of atom 139", "is": "the most changed O within 4 Å", "neighbours_(and_how_many_O_each_metal_has)": "Ga at 1.82 Å (4 O), Ga at 1.83 Å (4 O), Ga at 2.18 Å (5 O)", "from_the_defect_Å": 2.43, "in_the_perfect_film": "Ga at 1.91 Å (5 O), Ga at 1.93 Å (5 O), Ga at 1.94 Å (5 O)", "moved_from_there_Å": 0.23, "initial-state_shift_in_r²SCAN_eV": 0.08, "of_which_the_change_from_the_perfect_film_eV": 0.85, "shift_with_the_hole_eV": {"r²SCAN": 0.0, "LAK": 0.01, "HSE06": 0.01}}, {"line": "Ga 2p of atom 35", "is": "the most changed metal within 4 Å", "neighbours": "O at 1.79, 1.83, 1.86 and 1.94 Å; nearest metal Ga at 2.89 Å", "from_the_defect_Å": 1.94, "in_the_perfect_film": "O at 1.83, 1.91, 1.94, 1.97 and 2.01 Å; nearest metal Ga at 2.83 Å", "moved_from_there_Å": 0.26, "initial-state_shift_in_r²SCAN_eV": -0.03, "of_which_the_change_from_the_perfect_film_eV": 0.66, "shift_with_the_hole_eV": {"r²SCAN": -0.01, "LAK": -0.02, "HSE06": -0.03}}], "other_atoms_within_4_Å": {"columns": "the atom (and its neighbours), its distance from the defect in Å, its initial-state shift in r²SCAN, and the change in that from the perfect film, in eV", "rows": ["O 133 (Ga3) 1.94 0.72 0.68", "Ga 12 (4 O) 2.07 0.46 0.39", "O 136 (Ga3) 2.36 0.22 0.45", "Ga 66 (4 O, was 5 O) 2.38 0.23 0.65", "O 177 (Ga2) 2.62 -0.73 0.35", "O 156 (Ga3) 2.68 0.19 0.40", "O 131 (Ga3) 3.04 0.19 0.30", "O 149 (Ga3) 3.27 0.10 0.22", "O 174 (Ga3) 3.32 0.19 0.49", "O 165 (Ga3) 3.33 0.91 0.18", "Ga 24 (5 O) 3.48 -0.13 0.26", "Ga 45 (4 O) 3.48 -0.10 0.13", "O 104 (Ga3) 3.70 0.12 0.11", "O 154 (Ga3) 3.71 0.47 0.24", "O 96 (Ga3) 3.75 0.82 0.67", "Ga 69 (5 O, was 6 O) 3.90 -0.28 -0.11", "Ga 3 (5 O, was 4 O) 3.93 0.19 0.26", "Ga 44 (4 O) 3.98 0.05 0.13", "O 86 (Ga3) 3.99 -0.29 0.05"]}, "initial-state_shifts_in_r²SCAN_of_the_cell's_107_O": {"mean_change_from_the_perfect_film_of_the_13_within_4_Å_eV": 0.38, "greatest_eV": {"here": 1.66, "at_the_same_sites_in_the_perfect_film": 1.31}, "number_over_+0.8_eV": {"here": 3, "at_the_same_sites_in_the_perfect_film": 1}}, "rough_addition_to_the_shifts_beside_the_defect_if_it_were_alone,_with_no_background_or_free_carriers,_as_a_point_charge_in_the_film's_calculated_static_permittivity_eV": 0.47, "mean_seconds_for_one_hole_on_16_vCPUs,_with_the_last_two_starting_from_r²SCAN's_orbitals": {"the start in PBEsol": 242, "r²SCAN": 329, "LAK": 300, "HSE06": 2208}, "run_times": ["r²SCAN ground state, with core levels and field gradients, in VASP, 2 runs (179 to 180 atoms): 489 to 764 s each on 16 vCPUs (AMD EPYC, Intel Xeon).", "single points with a core hole in r²SCAN, then LAK, then HSE06, in VASP, 2 runs (179 atoms): 2,533 to 3,628 s each on 16 vCPUs (Intel Xeon).", "LAK ground state, with core levels and field gradients, in VASP (179 atoms): 644 s on 16 vCPUs (Intel Xeon).", "HSE06 ground state, with core levels and field gradients, in VASP (179 atoms): 3,309 s on 16 vCPUs (Intel Xeon)."]}